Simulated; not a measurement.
{"formula": "Ho2Te4O11", "space_group": "C2/c", "property": "refractive index and optical absorption", "method": {"name": "r²SCAN by independent particles, moved to HSE06's gap, without excitons, local fields, phonons or spin–orbit coupling", "program": "our DFT code"}, "notes": ["Local fields, which are strong in a molecule or a molecular ion, would lower the index most along its bonds, and can halve the birefringence. If p, d or f levels of Te form a band edge, spin–orbit coupling mixes them, which can brighten a weak or forbidden transition, though not one that parity forbids. The 4f electrons of Ho are held in the core, so every transition from or to them is missing, and the real crystal can absorb light below these onsets.", "Coordinates of k are in the reciprocal axes of the conventional cell.", "The remaining notes are on the crystal's structure and ground state.", "Ho is calculated as trivalent, with its 4f electrons held in the core, so their moment and levels are left out. Its PAW file is pslibrary's, regenerated with an added f projector that was set by agreement with VASP.", "The gap in r²SCAN is usually too narrow, but the 4f levels that are left out, above all Pr's and Tb's, can really lie inside a wide gap, and make the real one narrower still.", "The ground state's values with spin–orbit coupling are our DFT code's without it, plus the changes that VASP finds in r²SCAN, since our DFT code can't add it with our PAW files that hold 4f electrons in the core."], "values": {"refractive_index_at_long_wavelengths": 2.09, "electronic_permittivity": 4.35, "refractive_index_at_589_nm": 2.14, "refractive_index_at_589_nm_by_polarisation": {"at 46° from c": 2.0, "along b": 2.15, "at 30° from a": 2.27}, "birefringence_at_long_wavelengths": 0.235, "birefringence_at_589_nm": 0.262, "abbe_number": 27, "onset_of_direct_absorption_at_1_per_μm_eV": 4.73, "onset_above_band_gap_eV": 0.11, "onset_of_direct_absorption_at_10_per_μm_eV": 4.85, "direct_absorption_at_589_nm_per_μm": 0, "efficiency_of_an_ideal_solar_cell_0.5_μm_thick_by_direct_absorption_percent": 0.0}, "structure": {"cell": {"a": 12.348, "b": 5.107, "c": 16.091, "beta": 105.7}, "sites": [["Ho", "8f", 0.1185, 0.2485, 0.0363], ["Te", "8f", 0.1213, 0.2202, 0.698], ["Te", "8f", 0.1285, 0.219, 0.3747], ["O", "4e", 0, 0.6513, 0.25], ["O", "8f", 0.0236, 0.0806, 0.5949], ["O", "8f", 0.0702, 0.3914, 0.4557], ["O", "8f", 0.1467, 0.4433, 0.1664], ["O", "8f", 0.208, 0.0461, 0.947], ["O", "8f", 0.2464, 0.0629, 0.6257]], "relaxed_in": "r²SCAN", "starting_structure": "a measured one from the Crystallography Open Database"}, "ground_state": {"method": "r²SCAN", "program": "our DFT code", "energy_above_hull_meV_per_atom": 0, "magnetic_order_without_4f_moments": "none"}, "notes_on_the_results": {"notes": ["Every transition is moved up by 0.80 eV, which makes the least direct gap 4.72 eV, as in HSE06. The band gap in HSE06 is 4.63 eV, and without phonons nothing is absorbed between the two.", "The transition across r²SCAN's least direct gap, at a point near k = (1, 0.4, 0), is weak: its Kane energy 2|p|²/m is 0.32 eV, as a mean over polarisations. The first transition at that point whose mean Kane energy is 1 eV or more lies 0.66 eV higher.", "The polarisations' onsets lie close together: their spread, from where one reaches 1 per μm to where all do, is 0.06 eV.", "Up to 12 eV, the mean ε₂, smoothed by 0.1 eV, has a peak of 5.6 at 7.5 eV.", "The onsets share the error of HSE06's gap. In our tests on crystals other than halides to which it gave 4 to 6 eV, HSE06 missed 14 measured band gaps by 0.4 eV on average, nearly always too narrow, and 28 edges of absorption by as much, either way."], "on_the_method": {"known_error": "We have no test with 4f electrons held in the core, and in our tests on 54 other crystals with direct gaps over 1.2 eV, it missed the refractive index measured below the gap by 3% on average."}}, "run_times": {"this_property": ["Our DFT code, HSE06 single point with band energies (34 atoms, 15 k-points, bands at 8 k-points): 4.3 min on 16 vCPUs (AMD EPYC).", "Our DFT code, r²SCAN single point with independent-particle optics, 2 runs (34 atoms, 36 k-points): 22 s (1 k-point for the optics, 79 empty bands) and 6.5 min (124 empty bands, k·p interpolation between the k-points) on 16 vCPUs (AMD EPYC).", "Together these used 3.0 vCPU-hours."]}}